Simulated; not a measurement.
{"formula": "Na3AgO2", "space_group": "Ibam", "property": "point defect", "of": {"defect": "N on O's site"}, "method": {"name": "r²SCAN supercell at one k-point, searched from several starting structures in PBEsol, corrected for its size, and set against HSE06's band edges", "program": "VASP 6.6.1, with our DFT code for the band edges and the permittivity, and pydefect 0.10.1 for the correction", "known_error": "Twenty-four acceptors' levels were 0.26 eV from measured ones on average, and mostly too deep; formation energies were 0.5 eV off for Schottky and Frenkel pairs, nearly all in halides, and a like calculation of neutral oxygen vacancies was 0.8 eV off."}, "notes": ["Charges from +1 to −1 were calculated, in a supercell of 60 atoms whose images lie 10.2 Å apart. There, at one mean-value k-point, away from Γ, VASP relaxed nine defect structures with PBEsol, and then, with r²SCAN, the best at each charge that the defect held. A relaxation stops, often at its first step in the second functional, once it is predicted to gain under 4 meV more in the first or 8 meV in the second, and that gain is counted. One that runs out of steps may have up to 50 meV left. The size correction (after Kumagai and Oba) uses a static permittivity of 6.8 to 7.1 by axis.", "N₂ and O₂ are taken as no richer than at 1000 K and 1 bar, and all else is at 0 K.", "The remaining notes are on the crystal's structure and ground state.", "r²SCAN puts Cu's and Ag's filled d levels too high, so such a compound's gap is typically 0.8 to 1.5 eV too narrow, and can close."], "caution": "Some of these results are doubtful; see the notes after them.", "values": {"host_band_gap_eV": 2.28, "stable_charges": [0, -1], "transition_levels": [{"charges": "0/-1", "above_valence_band_eV": 1.61, "below_conduction_band_eV": 0.67}], "formation_energy_with_fermi_level_at_valence_band_top_eV": {"+1": 4.14, "0": 3.81, "-1": 5.42}, "formation_energy_with_fermi_level_in_mid_gap_eV": 3.81, "growth_for_these_energies": {"favours_the_defect": "most", "chemical_potentials_from_elements_at_0_K_eV": {"N": -1.03, "O": -1.73}, "in_equilibrium_with": ["elemental Ag", "N₂ gas at 1000 K and 1 bar", "solid Na₂O from the Materials Project"]}, "unpaired_electrons": {"0": 1, "-1": 0}, "capture_of_a_carrier": {"charge_before": -1, "captures": "hole", "zero_phonon_line_eV": 1.61, "relaxation_energy_eV": 0.42, "mean_phonon_energy_meV": 46, "huang_rhys_factor": 9.1, "classical_barrier_to_nonradiative_capture_eV": 0.85, "emission_peak_if_radiative_eV": 1.19, "emission_width_at_300_K_eV": 0.39}}, "structure": {"cell": {"a": 5.432, "b": 10.843, "c": 5.882}, "sites": [["Na", "4a", 0, 0, 0.25], ["Na", "8g", 0, 0.2604, 0.25], ["Ag", "4d", 0.5, 0, 0], ["O", "8j", 0.2258, 0.1353, 0]], "relaxed_in": "r²SCAN", "starting_structure": "a measured one from the Crystallography Open Database"}, "ground_state": {"method": "r²SCAN", "program": "our DFT code", "energy_above_hull_meV_per_atom": 0, "magnetic_order": "none"}, "notes_on_the_results": {"notes": ["Aligned by the mean electrostatic potential, HSE06's valence-band top lies 0.53 eV below r²SCAN's, and its conduction-band bottom 0.20 eV above r²SCAN's, whose gap is 1.55 eV with the supercell's settings. Unless it is said below, a deep level stays put while those edges move, so its depth changes by that edge's shift.", "No positive state was found to be stable in the gap (though the crossing (+1/0) lies only 0.33 eV inside the valence band).", "At a charge of −1, it has 1 Ag at 2.03 Å and 6 Na at 2.37 to 2.42 Å, where O had 1 Ag at 2.09 Å and 6 Na at 2.35 to 2.41 Å. At a charge of 0, with one unpaired electron and 80% of the atoms' spin on one N, it has 1 Ag at 2.05 Å and 6 Na at 2.43 to 2.48 Å, where O had 1 Ag at 2.09 Å and 6 Na at 2.35 to 2.41 Å.", "At a charge of −1 the defect can capture a hole from the valence-band top, which frees 1.61 eV. The atoms then move, by 1.2 amu^½ Å in mass-weighted distance, and give 0.42 eV to phonons, so the emission peaks at 1.19 eV. Of that relaxation, 0.25 eV is the correction for the cell's size, mostly for the ions' polarisation beyond it. The motion and its forces are only those within the cell. By the forces that set off that motion, the phonons' mean energy is 46 meV, and so the Huang–Rhys factor is 9.1. That makes the band 0.33 eV wide at half its height in the cold, and 0.39 eV at 300 K. The two states' parabolas cross 0.85 eV up, which is the classical barrier to capture without light. Any error in HSE06's gap passes into these energies. Stiff modes rule the phonons' mean energy, so the Huang–Rhys factor is a lower bound. In our tests in GaN, this method's emission peaks were 0.15 to 0.9 eV too low.", "At a charge of +1, where it isn't stable, the last carriers may be the band's own, which only so small a cell holds near the defect. Only the nearest neighbours are listed, so longer bonds may be left out.", "The remaining notes are on the crystal's structure and ground state.", "Learned potentials relaxed some other structures of this formula and put them higher, and DFT didn't calculate them, so one may still be lower."]}, "run_times": {"this_property": ["Our DFT code, r²SCAN single point (12 atoms, 72 k-points): 8 s on 4 vCPUs (AMD EPYC).", "Our DFT code, HSE06 single point with band energies (12 atoms, 75 k-points, bands at 1 k-point): 37 s on 16 vCPUs (AMD EPYC).", "Our DFT code, r²SCAN single point with band energies (12 atoms, 135 k-points, bands at 4 k-points): 12 s on 4 vCPUs (AMD EPYC).", "Our DFT code, r²SCAN DFPT Γ-point phonons, permittivity and Born charges with their ground state (12 atoms, 96 k-points, further k-points of its own for the field's response): 38 s on 16 vCPUs (AMD EPYC).", "pydefect, finite-size charge corrections, 10 runs: 2 s each on 4 vCPUs, summing to 20 s.", "Its runs, timed or not, include those on the perfect crystal, and any on an element, but not those behind its hull of competing phases."]}}